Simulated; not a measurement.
{"formula": "Ag7PbP3S12", "space_group": "P2_1/c", "property": "an insulator's quasiparticle gap, with spin–orbit coupling", "method": {"name": "G₀W₀ with spin–orbit coupling, starting from the crystal as relaxed in r²SCAN", "program": "dft", "run_in": "G₀W₀ with spin–orbit coupling", "as_run": ["G₀W₀ from r²SCAN, by the DFT code, on the structure that r²SCAN relaxed in the DFT code, with the screening's full dependence on frequency and without phonons. Each band edge is then moved as spin–orbit coupling moves it in r²SCAN."], "by_quantity": ["band gap, least direct gap: G₀W₀ from r²SCAN, plus r²SCAN's shift by spin–orbit coupling"], "in_general": "One step of many-body perturbation theory corrects the band edges, usually r²SCAN's. With elements beyond Ni, each then moves as spin–orbit coupling moves it in r²SCAN. Excitons and phonons are left out. On 23 heavy-atom crystals it missed measured gaps by 0.2 eV on average and 0.9 at worst, mostly too wide. Beyond those, CsF's was 0.8 too narrow. Those tests extrapolated the basis, where this calculation takes the DFT code's correction for it, and their errors needn't hold where compact d or f levels form a band edge. The DFT code calculates the quasiparticle levels, and r²SCAN's with and without the coupling. Our own scripts extrapolate the first in k-points, apply the DFT code's correction for the incomplete basis, interpolate them onto the crystal's denser bands, and add the coupling's effect.", "caveats": ["No parameter was fitted to measurement, but r²SCAN is G₀W₀'s usual start here because it came nearest to measured gaps in tests, which may have included this crystal."]}, "notes": ["G₀W₀ from r²SCAN, by the DFT code, on the structure that r²SCAN relaxed in the DFT code, with the screening's full dependence on frequency and without phonons. Each band edge is then moved as spin–orbit coupling moves it in r²SCAN."], "caution": "Some of these results are doubtful; see the notes after them.", "values": {"band_gap_by_G₀W₀_plus_r²SCAN's_shift_by_spin–orbit_coupling_in_eV": 2.72, "least_direct_gap_by_G₀W₀_plus_r²SCAN's_shift_by_spin–orbit_coupling_in_eV": 2.72, "excess_of_the_least_direct_gap_over_the_band_gap_by_G₀W₀_plus_r²SCAN's_shift_by_spin–orbit_coupling_in_eV": 0}, "structure": {"cell": {"a": 10.866, "b": 9.927, "c": 21.347, "beta": 118.97}, "sites": [["Ag", "4e", 0.0213, 0.1072, 0.4258], ["Ag", "4e", 0.0361, 0.6094, 0.5681], ["Ag", "4e", 0.3239, 0.1137, 0.2434], ["Ag", "4e", 0.3332, 0.7075, 0.0838], ["Ag", "4e", 0.356, 0.6378, 0.916], ["Ag", "4e", 0.3821, 0.5143, 0.5302], ["Ag", "4e", 0.3841, 0.1026, 0.7549], ["Pb", "4e", 0.0722, 0.5371, 0.2865], ["P", "4e", 0.0282, 0.7447, 0.4172], ["P", "4e", 0.3135, 0.7476, 0.7311], ["P", "4e", 0.3342, 0.2489, 0.4052], ["S", "4e", 0.0852, 0.2468, 0.6923], ["S", "4e", 0.1083, 0.2467, 0.0433], ["S", "4e", 0.1207, 0.2358, 0.3521], ["S", "4e", 0.1408, 0.5637, 0.4355], ["S", "4e", 0.1756, 0.6041, 0.9597], ["S", "4e", 0.1995, 0.7117, 0.7831], ["S", "4e", 0.241, 0.5824, 0.1673], ["S", "4e", 0.2848, 0.5898, 0.6609], ["S", "4e", 0.3802, 0.0683, 0.871], ["S", "4e", 0.4095, 0.2449, 0.0131], ["S", "4e", 0.4271, 0.0943, 0.3783], ["S", "4e", 0.48, 0.2404, 0.1949]], "relaxed_in": "r²SCAN", "starting_structure": "a measured one from the Crystallography Open Database"}, "notes_on_the_results": {"notes": ["Band gap in G₀W₀, with spin–orbit coupling: 2.72 eV, direct, at the zone-boundary point k = (0.5, 0, 0). Other k-points, in another valley or along a flat band, lie so near an edge in energy that whether the gap is direct is too close to tell. Taken at face value, the valence band is about as high at Γ as at the zone-boundary point k = (0.5, 0, 0). Here k is in the reciprocal axes of the conventional cell. Without the coupling the band gap is 2.99 eV. The steps and the error that follow are of that gap.", "In r²SCAN, G₀W₀'s two edge states lie 2.03 eV apart. With bare exact exchange in place of r²SCAN's exchange and correlation they would lie 8.8 eV apart, so screening takes back 5.9 eV. The quasiparticles' weights Z are 0.77 at the top and 0.80 at the bottom.", "Convergence: 4 k-points, with the screening and the empty bands cut off at 100 eV, give an unconverged 2.63 eV between the final edge states. Extrapolating the mesh, from 2 and 4 points, changes that by +0.01 eV. The DFT code's own correction for the incomplete basis, taken from two further runs on that finer mesh, one without it and one with it and with the program's own choice of bands and screening cutoff, changes those states' separation by +0.36 eV. The numerical error is about ±0.25 eV, mostly from the basis. That error's share from the basis isn't measured for this crystal, but is taken as 40% of the correction, and at least 0.25 eV.", "The compact d levels of Ag converge very slowly with the basis in GW, so where they form a band edge, the gap rests on the DFT code's correction for that basis, and may be off by a few tenths of an eV."], "on_the_method": {"caveats": ["The compact d levels of Ag converge very slowly with the basis in GW, so where they form a band edge, the gap rests on the DFT code's correction for that basis, and may be off by a few tenths of an eV.", "The numerical error is about ±0.25 eV, mostly from the basis. That error's share from the basis isn't measured for this crystal, but is taken as 40% of the correction, and at least 0.25 eV."], "uncertainty_of_the_calculation": {"band gap": "0.25 eV"}}}, "run_times": {"this_calculation": ["G₀W₀@r²SCAN quasiparticle energies with their ground state, 2 runs (92 atoms, 5,042 bands, 100 eV screening cutoff): 3.9 min (2 k-points) and 14 min (4 k-points) on 60 vCPUs (AMD EPYC).", "G₀W₀@r²SCAN quasiparticle energies without the basis correction, with their ground state (92 atoms, 4 k-points, 5,042 bands, 100 eV screening cutoff): 15 min on 60 vCPUs (Intel Xeon).", "G₀W₀@r²SCAN quasiparticle energies with the basis correction, with their ground state (92 atoms, 4 k-points, 2,902 bands, 100 eV screening cutoff): 13 min on 60 vCPUs (Intel Xeon).", "r²SCAN+SOC single point with band energies (92 atoms, 8 k-points, with a search for the band edges over many further k-points): 6.9 min on 16 vCPUs (Intel Xeon).", "r²SCAN single point with band energies (92 atoms, 8 k-points, bands at 1 k-point): 39 s on 16 vCPUs (AMD EPYC).", "Together these used 48 vCPU-hours."]}}